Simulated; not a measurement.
{"formula": "Sr2Au3In6", "space_group": "P-62m", "property": "plasma frequency and Fermi velocity", "method": {"name": "r²SCAN", "program": "The DFT code and BoltzTraP2 26.3.1", "known_error": "In our tests on 28 metals, its plasma frequencies missed the measured ones by 13% in the median and were mostly too high, most of all in the magnets Fe and FeSn, at 1.7 and 2.6 times the measured."}, "notes": ["BoltzTraP2 interpolated the bands from 176 irreducible k-points. The sums over the Fermi surface are at 300 K, without spin–orbit coupling. The plasma frequency is Drude's, unscreened. All electrons are taken to have one mean free path λ, which isn't calculated. Correlations that make electrons heavier are left out."], "structure": {"cell": {"a": 8.511, "c": 4.555}, "sites": [["Sr", "2c", "1/3", "2/3", 0], ["Au", "3g", 0.3777, 0, 0.5], ["In", "3f", 0.2001, 0, 0], ["In", "3g", 0.6959, 0, 0.5]], "relaxed_in": "r²SCAN", "starting_structure": "a calculated one from the Alexandria database"}, "values": {"plasma_frequency_eV": 3.79, "rms_fermi_velocity_1e5_m_per_s": 6.64, "resistivity_times_mean_free_path_1e-16_ohm_m2": 24.5, "lowest_plasma_frequency_eV": 3.16, "highest_plasma_frequency_eV": 4.82, "resistivity_times_mean_free_path_along_best_axis_1e-16_ohm_m2": 14.0, "resistivity_times_mean_free_path_along_worst_axis_1e-16_ohm_m2": 39.5}, "ground_state": {"method": "r²SCAN", "program": "dft", "energy_above_hull_meV_per_atom": 15, "magnetic_order": "none"}, "notes_on_the_results": {"notes": ["The plasma frequency is 3.16 eV in the ab plane and 4.82 along c, with a root mean square of 3.79. On their own k-mesh, these sums have 0.32 states per eV and atom at the Fermi level.", "The resistivity times λ is 39.5 × 10⁻¹⁶ Ω m² in the ab plane and 14.0 along c, with a harmonic mean of 24.5."]}, "run_times": {"this_property": ["r²SCAN single point with band energies (11 atoms, 225 k-points, bands at 42 k-points): 35 s on 4 vCPUs (AMD EPYC).", "r²SCAN single point with band energies, 4 runs (11 atoms, 225 k-points): from 12 s (bands at 80 k-points) to 56 s (bands at 320 k-points) on 16 vCPUs (AMD EPYC), summing to 2.3 min.", "BoltzTraP2, band interpolation and Boltzmann transport, 3 runs (11 atoms, 7 bands): from 11 s (176 irreducible k-points) to 12 s (80 irreducible k-points) on 4 vCPUs (AMD EPYC), summing to 35 s.", "Together these used 41 vCPU-minutes."]}}